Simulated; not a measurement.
{"formula": "La2AgZn16", "space_group": "R3m", "property": "relaxed structure and formation energy", "method": {"name": "r²SCAN", "program": "dft", "known_error": "On alloys and other crystals with few anions or none in our tests, it missed measured formation enthalpies by 0.05 eV per atom and volumes by 1.5% on average. Its competing phases and elements may have used any of our builds. Put on one zero, their energies agreed within 0.13 meV per atom in nine of ten, but about one magnetic run in fifty ended in another state."}, "notes": ["A learned potential took the relaxation's first steps, and DFT finished it. No distortion of lower symmetry was looked for, except any that an order of spins or orbitals brings, so the crystal may be unstable against one.", "The hull is built from a list of measured and predicted phases of these elements, in the same method. Most of those were relaxed by a learned potential and then loosely by DFT, which in a few left the potential's cell as it was.", "In our tests the cohesive energies of 22 transition metals missed by 0.4 eV per atom on average, and a compound carries its elements' errors in proportion.", "The states at the Fermi level are averaged over about 0.1 eV.", "A label such as La1 counts that element's sites, in the structure's order.", "The formation energy is relative to double hcp La, fcc Ag and hcp Zn.", "Our list of phases has no other structure of this formula, so none was compared."], "values": {"formation_energy_eV_per_atom": -0.289, "energy_above_hull_meV_per_atom": 1, "cohesive_energy_eV_per_atom": 2.09, "band_gap_eV": 0.0, "states_at_fermi_level_per_eV_per_atom": 0.3, "unenhanced_sommerfeld_coefficient_mJ_per_K2_per_mol_of_atoms": 0.71, "density_g_per_cm3": 7.6, "volume_Å3_per_atom": 16.46, "magnetic_order": "none", "dimensions_of_bonding": 3, "is_polar": true, "nearest_neighbours_Å": {"Zn–Zn": 2.59, "Ag–Zn": 2.67, "La–Zn": 3.11, "La–Ag": 3.2}, "neighbours": {"La1": "19 Zn at 3.11 to 3.46 Å", "La2": "1 Ag at 3.20 Å and 18 Zn at 3.24 to 3.47 Å", "Ag": "13 Zn at 2.67 to 2.91 Å and 1 La at 3.20 Å", "Zn1": "1 Ag at 2.67 Å, 12 Zn (3 at 2.73, 3 at 2.83 and 6 at 2.95 Å) and 1 La at 3.11 Å", "Zn2": "8 Zn at 2.59 to 2.81 Å, 1 Ag at 2.86 Å and 3 La (1 at 3.25, 1 at 3.40 and 1 at 3.44 Å) [distorted icosahedron]", "Zn3": "9 Zn at 2.59 to 2.73 Å, 1 Ag at 2.78 Å and 2 La at 3.46 and 3.47 Å [icosahedron]", "Zn4": "9 Zn at 2.59 to 2.83 Å and 3 La (1 at 3.25, 1 at 3.40 and 1 at 3.44 Å) [distorted icosahedron]", "Zn5": "9 Zn at 2.59 to 2.95 Å, 1 Ag at 2.91 Å and 2 La at 3.24 Å [distorted icosahedron]"}, "lowest_mixture_of_other_formulas": [{"formula": "La2Zn17", "space_group": "R-3m", "share_of_atoms": 0.5, "formation_energy_eV_per_atom": -0.298, "structure_is_from": "the Materials Project"}, {"formula": "La2Ag2Zn15", "space_group": "R-3m", "share_of_atoms": 0.5, "formation_energy_eV_per_atom": -0.282, "structure_is_from": "Alexandria"}], "energy_above_that_mixture_meV_per_atom": 1}, "structure": {"cell": {"a": 9.044, "c": 13.242}, "sites": [["La", "3a", 0, 0, 0], ["La", "3a", 0, 0, 0.3221], ["Ag", "3a", 0, 0, 0.5635], ["Zn", "3a", 0, 0, 0.7651], ["Zn", "9b", 0.1641, 0.8359, 0.1499], ["Zn", "9b", 0.1674, 0.8326, 0.494], ["Zn", "9b", 0.1692, 0.8308, 0.8391], ["Zn", "18c", 0, 0.2888, 0.6608]], "relaxed_in": "r²SCAN", "before_relaxation": {"source": "a guess, made by putting other elements into another crystal's structure, and relaxing or resizing it with learned potentials", "space_group": "R3m", "cell": {"a": 9.035, "c": 13.218}, "sites": [["La", "3a", 0, 0, 0], ["La", "3a", 0, 0, 0.3234], ["Ag", "3a", 0, 0, 0.5652], ["Zn", "3a", 0, 0, 0.7666], ["Zn", "9b", 0.1641, 0.8359, 0.151], ["Zn", "9b", 0.1674, 0.8326, 0.4941], ["Zn", "9b", 0.169, 0.831, 0.8393], ["Zn", "18c", 0, 0.2897, 0.661]]}}, "notes_on_the_results": {"notes": ["The relaxed crystal is itself among the listed phases, one built by analogy with a form of La₂RhZn₁₆.", "No lower state came from starting with parallel spins."]}, "run_times": {"relaxation_and_ground_state": ["The learned potential PET-MAD, first guess at the structure, which DFT may not use (19 atoms): 12 s on 4 vCPUs (Intel Xeon).", "r²SCAN single point, 2 runs (19 atoms): 33 s (32 k-points, spin-polarised) and 40 s (5×5×5 k-mesh, light settings) on 4 vCPUs (Intel Xeon).", "r²SCAN single point, 3 runs (19 atoms): from 14 s to 20 s (both of those: 5×5×5 k-mesh, spin-polarised, light settings) on 16 vCPUs (Intel Xeon), summing to 51 s.", "r²SCAN relaxation, 2 runs (19 atoms, 4 steps): 18 s (112 k-points) and 78 s (400 k-points) on 16 vCPUs (Intel Xeon).", "r²SCAN single point with band energies (19 atoms, 175 k-points, bands at 95 k-points): 37 s on 16 vCPUs (Intel Xeon).", "Together these used 55 vCPU-minutes."]}}